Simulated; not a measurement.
{"formula": "VNiGe", "space_group": "P6_3/mmc", "property": "magnetocrystalline anisotropy and orbital moments", "method": {"name": "r²SCAN with spin–orbit coupling, in the projected form, by second variation, summed by tetrahedra, without the spins' canting", "program": "dft", "known_error": "On 20 ferromagnetic metals in our tests, given their measured structures and orders, it had the measured easy direction for 16 and the anisotropy constant within a factor of two for 10, but another order can reverse its sign. r²SCAN has no unique form for spins that can tilt. On 60 random magnets with small cells, in the DFT code but with smearing, older PAW data and coarser k-meshes, the spin–orbit part in its multicollinear form, which we trust less, differed from the projected form's by a median of 21%, and had the other sign for 6."}, "notes": ["These values belong to the calculated collinear order, which may well not be the real one, and another order would have others.", "The anisotropy is for 0 K, and includes the dipolar energy. We haven't tested the orbital moments against measurements.", "The remaining notes are on the crystal's structure and ground state.", "r²SCAN can give a metal moments that are too large, or that the real one lacks, and can choose the wrong order.", "r²SCAN's large moments on V made several metals' volumes over 5% too large in our tests."], "caution": "Some of these results are doubtful; see the notes after them.", "structure": {"cell": {"a": 4.097, "c": 5.304}, "sites": [["V", "2a", 0, 0, 0], ["Ni", "2c", "1/3", "2/3", 0.25], ["Ge", "2d", "1/3", "2/3", 0.75]], "relaxed_in": "r²SCAN", "starting_structure": "a calculated one from the Alexandria database"}, "values": {"anisotropy_constant_MJ_per_m3": 0.17, "anisotropy_energy_meV_per_magnetic_atom": 0.041, "easy_axis": "a", "hard_axis": "[120]", "direction_is_clear_of_the_k_point_error": true, "orbital_moments_μB": {"spins along a": {"V": -0.014}, "spins along c": {"V": -0.005}}}, "ground_state": {"method": "r²SCAN", "program": "dft", "energy_above_hull_meV_per_atom": 36, "magnetic_order": "antiferromagnetic"}, "notes_on_the_results": {"notes": ["In the calculated order, spins are opposed in all of the V–V pairs at 2.65 Å. The real crystal's pattern can be another.", "Spin–orbit coupling is added to the collinear state by second variation. In r²SCAN the spin moments within atomic spheres are V ±1.72 μB.", "The easiest direction is a. Spins along c cost 0.041 meV per magnetic atom more, and along [120], the hardest, 0.064. The barrier between the first two is K = 0.172 MJ/m³, to within about 0.009 from the k-points and how they are summed. The order has less symmetry than the crystal, and this is for the domain whose spins are reversed by the shortest step along [110] and kept by that along a.", "In meV per magnetic atom, the energy along c less that along a is made of +0.0095 from spin–orbit coupling in second variation with smearing, +0.0037 from removing the smearing and +0.0282 from the dipolar fields between the atoms (without a sample's shape). Half the change in each element's spin–orbit energy is V +0.0552, Ni −0.0484, Ge +0.0050. That splits what two elements cause together equally between them, and would add up to the first part if second order were exact.", "Orbital moments are means over a site's atoms, projected on orthogonalised (Löwdin) atomic orbitals, in second variation, and positive where parallel to the atom's spin.", "The elements' parts nearly cancel, so second variation may be far off a self-consistent result.", "The dipolar part is summed over the spin density of the run without spin–orbit coupling. It leaves out each atom's field on itself, taking an atom to be all the points that lie nearest to it. With touching spheres as the atoms, it would be +0.0297 meV per magnetic atom, in place of +0.0282.", "In its projected form, r²SCAN sees the spin density only along the direction that is being tested, so a tilt of the spins away from that direction has no exchange field. Symmetry lets the spins cant when they lie along some of these directions. The projected form leaves out the energy of that canting, which can exceed the whole anisotropy, and reverse its sign.", "The finest k-mesh has 2,592 points. The directions' energies are summed on it by tetrahedra, which have no smearing but converge more slowly with the k-mesh. The density, the spin and orbital moments and the elements' shares have a Gaussian smearing of 0.1 eV. The PAW data and the cutoff, of 528 eV, are the defaults of the DFT code.", "The remaining notes are on the crystal's structure and ground state.", "The crystal's relaxation began in space group P6_3mc with 6 atoms in the primitive cell, and ended within 0.03 Å of the higher symmetry of space group P6_3/mmc.", "The crystal lies 36 meV per atom above another structure of this formula, one from the Materials Project in space group Pnma.", "In its magnetic order, a distortion strains the crystal by up to 0.3%, which is averaged out in the structure that is given."]}, "run_times": {"this_property": ["r²SCAN single point (12 atoms, 324 k-points, spin-polarised): 26 s on 8 vCPUs (Intel Xeon).", "NumPy and SciPy, dipolar sum over the spin density: 4 s on 8 vCPUs (Intel Xeon).", "r²SCAN single point with force-theorem magnetic anisotropy, continued from the converged state (12 atoms, 324 k-points, 2,592-point k-mesh for the non-self-consistent bands, spin-polarised): 4.5 min on 8 vCPUs (Intel Xeon).", "Together these used 40 vCPU-minutes."]}}